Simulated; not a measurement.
{"formula": "Ni9Ge2S2", "space_group": "I-4m2", "property": "plasma frequency and Fermi velocity", "method": {"name": "r²SCAN", "program": "The DFT code and BoltzTraP2 26.3.1", "known_error": "In our tests on 28 metals, its plasma frequencies missed the measured ones by 13% in the median and were mostly too high, most of all in the magnets Fe and FeSn, at 1.7 and 2.6 times the measured."}, "notes": ["BoltzTraP2 interpolated the bands from 858 irreducible k-points. The sums over the Fermi surface are at 300 K, without spin–orbit coupling. The plasma frequency is Drude's, unscreened. All electrons are taken to have one mean free path λ, which isn't calculated. Correlations that make electrons heavier are left out."], "structure": {"cell": {"a": 3.562, "c": 24.475}, "sites": [["Ni", "2a", 0, 0, 0], ["Ni", "4e", 0, 0, 0.1075], ["Ni", "4e", 0, 0, 0.2501], ["Ni", "4e", 0, 0, 0.3942], ["Ni", "4f", 0, 0.5, 0.1796], ["Ge", "4f", 0, 0.5, 0.6776], ["S", "4f", 0, 0.5, 0.0524]], "relaxed_in": "r²SCAN", "starting_structure": "a calculated one, made by putting other elements into a structure from the Materials Project or the Crystallography Open Database and relaxing it with the learned potential PET-OMat"}, "values": {"plasma_frequency_eV": 2.7, "rms_fermi_velocity_1e5_m_per_s": 2.44, "resistivity_times_mean_free_path_1e-16_ohm_m2": 17.7, "lowest_plasma_frequency_eV": 1.44, "highest_plasma_frequency_eV": 3.15, "resistivity_times_mean_free_path_along_best_axis_1e-16_ohm_m2": 13.3, "resistivity_times_mean_free_path_along_worst_axis_1e-16_ohm_m2": 52.2}, "ground_state": {"method": "r²SCAN", "program": "dft", "energy_above_hull_meV_per_atom": 15, "magnetic_order": "none"}, "notes_on_the_results": {"notes": ["The plasma frequency is 3.15 eV in the ab plane and 1.44 along c, with a root mean square of 2.70. On their own k-mesh, these sums have 0.56 states per eV and atom at the Fermi level.", "The resistivity times λ is 13.3 × 10⁻¹⁶ Ω m² in the ab plane and 52.2 along c, with a harmonic mean of 17.7."]}, "run_times": {"this_property": ["r²SCAN single point with band energies (13 atoms, 288 k-points, bands at 63 k-points): 34 s on 4 vCPUs (AMD EPYC).", "r²SCAN single point with band energies, 7 runs (13 atoms, 288 k-points): from 17 s (bands at 132 k-points) to 35 s (bands at 429 k-points) on 16 vCPUs (AMD EPYC), summing to 3.6 min.", "BoltzTraP2, band interpolation and Boltzmann transport, 4 runs (13 atoms, 11 bands): from 4 s (132 irreducible k-points) to 12 s (858 irreducible k-points) on 4 vCPUs (AMD EPYC), summing to 30 s.", "Together these used 61 vCPU-minutes."]}}